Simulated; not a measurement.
{"formula": "Cd2MnPaO6", "space_group": "P-1", "property": "magnetic ground state among collinear orders", "method": {"name": "r²SCAN+U (U = 1.7 eV on Mn)", "program": "dft", "known_error": "On oxides and halides with a U in our tests, it told rightly whether a magnet has a net moment or is an antiferromagnet in 158 of 184, missed measured ordered moments by 0.3 μB on average, and gave an order to 10 of 11 that really have none."}, "notes": ["The moments are spins alone, and a site's is that within a sphere whose radius is about 0.4 of its atom's shortest bond.", "A label such as O3 counts that element's sites, in the structure's order.", "The values with spin–orbit coupling rest on a further run, with no atom moved and the spins started along c. All the others leave it out.", "Few compounds of Pa have been made, so a missing competing phase is likelier than usual.", "In our tests on oxides, the gap in r²SCAN with a U missed measured ones by 0.5 eV on average, and was about as often too wide as too narrow.", "With a U, an order of the d orbitals can distort a crystal far more than it really does."], "caution": "Some of these results are doubtful; see the notes after them.", "structure": {"cell": {"a": 5.443, "b": 5.559, "c": 5.812, "alpha": 117.42, "beta": 90.13, "gamma": 117.51}, "sites": [["Cd", "2i", 0.2648, 0.5501, 0.8314], ["Mn", "1a", 0, 0, 0], ["Pa", "1f", 0.5, 0, 0.5], ["O", "2i", 0.1256, 0.87, 0.2114], ["O", "2i", 0.2371, 0.8985, 0.769], ["O", "2i", 0.379, 0.5215, 0.2498]], "relaxed_in": "r²SCAN+U (U = 1.7 eV on Mn)", "starting_structure": "a calculated one from the Alexandria database"}, "values": {"magnetic_order": "antiferromagnetic", "kind_of_order_is_decided_in_this_method": true, "net_moment_μB_per_formula_unit": 0.0, "site_moments_μB": {"Mn": [3.38, -3.38], "O3": [0.03, -0.03]}, "with_spin_orbit": {"sizes_of_spin_moments_μB": {"Mn": 3.38}}, "without_it_on_the_same_k_points": {"sizes_of_spin_moments_μB": {"Mn": 3.38}}, "list_of_orders": [{"order": "the ground state's order (spins opposed in all of the Mn–Mn pairs at 5.44 Å, all at 5.56 Å and all at 5.81 Å)", "energy_meV_per_magnetic_atom": -1.8}, {"order": "spins opposed in all of the Mn–Mn pairs at 5.44 Å, none at 5.56 Å and all at 5.81 Å", "energy_meV_per_magnetic_atom": -1.1}, {"order": "spins opposed in none of the Mn–Mn pairs at 5.44 Å, all at 5.56 Å and none at 5.81 Å", "energy_meV_per_magnetic_atom": -0.9}, {"order": "spins opposed in all of the Mn–Mn pairs at 5.44 Å, all at 5.56 Å and none at 5.81 Å", "energy_meV_per_magnetic_atom": -0.8}, {"order": "parallel spins", "energy_meV_per_magnetic_atom": 0}]}, "ground_state": {"method": "r²SCAN+U", "program": "dft", "energy_above_hull_meV_per_atom": 83}, "notes_on_the_results": {"notes": ["By their coarse meshes of k-points, the list's energies can be several meV off.", "The crystal's relaxation began in space group R-3 with 10 atoms in the primitive cell, and didn't keep that symmetry.", "Spins are opposed in all of the Mn–Mn pairs at 5.44 Å and in all at 5.56 Å. The spins form alternating (1 −1 1) layers, 4.0 Å apart.", "This is the lowest state found from eight collinear starts. The list's distances and energies, per Mn, are from rougher runs with fewer k-points, on the structure relaxed from parallel spins. With the full k-points, and relaxed only where that promised a gain, this state lies 1.7 meV per Mn below parallel spins. Relaxing this order promised next to no gain, so its structure is the one to which the parallel start relaxed. The list leaves out further states, from −0.3 up.", "The electrons with a U may settle in several states, and this is the lowest that a search found in this cell. The orbitals with a U have less symmetry than the starting structure, and the atoms were free to follow. A run that starts from free atoms' orbitals, with high parallel spins, ends instead in a metal. That lies 4 meV per atom above the lowest state that a search of the orbitals finds, with both on a starting guess that a learned potential had relaxed and DFT hadn't."]}}